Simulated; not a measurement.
{"formula": "Zn5Ga2Al2", "space_group": "Imma", "property": "Bader charges", "method": {"name": "r²SCAN, with Bader's analysis of the density", "program": "our DFT code", "known_error": "In our tests on over 100 crystals, our DFT code's and VASP's mean charges of an element differed by 0.01 e in the median, and by about 0.3 e at most, in perchlorates, where our DFT code's match a calculation with all the electrons."}, "notes": ["Sites are numbered by element in the order of the structure's list, and are given only where an element's atoms differ by 0.05 e or more.", "A Bader charge is not an oxidation state: in a salt it's usually smaller, and in an alloy it also counts how the atoms share the space.", "Our own script averages the atoms' charges, and gives any maximum of the density on a bond between two like atoms of a non-metal or metalloid to those atoms.", "Electrons between the atoms, as in an electride, count as an atom's unless the density has a maximum there."], "values": {"mean_charges_e": {"Zn": -0.27, "Ga": -0.12, "Al": 0.81}, "charges_of_unlike_sites_e": {"Zn1": -0.66, "Zn2": -0.19, "Zn3": -0.16, "Ga1": -0.06, "Ga2": -0.18}, "mean_basin_volumes_Å3": {"Zn": 16.8, "Ga": 17.8, "Al": 13.1}}, "structure": {"cell": {"a": 8.422, "b": 13.564, "c": 5.106}, "sites": [["Zn", "4e", 0, 0.25, 0.886], ["Zn", "8g", 0.25, 0.0511, 0.25], ["Zn", "8h", 0, 0.1424, 0.4225], ["Ga", "4a", 0, 0, 0], ["Ga", "4c", 0.25, 0.25, 0.25], ["Al", "8g", 0.25, 0.6446, 0.25]], "relaxed_in": "r²SCAN", "starting_structure": "a calculated one from the Alexandria database"}, "ground_state": {"method": "r²SCAN", "program": "our DFT code", "energy_above_hull_meV_per_atom": 111, "magnetic_order": "none"}, "run_times": {"this_property": ["Our DFT code, r²SCAN single point with Bader charges (18 atoms, 300 k-points): 29 s on 16 vCPUs (Intel Xeon)."]}}